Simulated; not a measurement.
{"formula": "Co2MnSi", "space_group": "P4/mmm", "property": "relaxed structure and formation energy", "method": {"name": "r²SCAN", "program": "dft", "known_error": "On magnetic metals in our tests, it missed measured formation enthalpies by 0.08 eV per atom and volumes by 2% on average. Its competing phases and elements may have used one too. Put on one zero, their energies agreed within 0.13 meV per atom in nine of ten, but about one magnetic run in fifty ended in another state."}, "notes": ["A learned potential took the relaxation's first steps, and DFT finished it. No distortion of lower symmetry was looked for, except any that an order of spins or orbitals brings, so the crystal may be unstable against one.", "The hull is built from a list of measured and predicted phases of these elements, in the same method. Most of those were relaxed by a learned potential and then loosely by DFT, which in a few left the potential's cell as it was.", "In our tests the cohesive energies of 22 transition metals missed by 0.4 eV per atom on average, and a compound carries its elements' errors in proportion.", "The states at the Fermi level are averaged over about 0.1 eV.", "r²SCAN puts the magnetic metals Cr, Fe and Co too low in energy beside many of their compounds, so one that has been made can seem unstable, most of all where that element is among its competing phases. In our tests, the formation energies of CoSb, Co₂P, Zr₂Co, HfCo₂, FeGe, FeSi and Cr₃Si lay about 0.1 to 0.2 eV per atom above measured ones, but those of Pt's alloys with Cr or Fe (CrPt₃, FePt, FePt₃ and Fe₃Pt) lay about as far below.", "r²SCAN can give a metal moments that are too large, or that the real one lacks, and can choose the wrong order."], "values": {"formation_energy_eV_per_atom": -0.414, "energy_above_hull_meV_per_atom": 77, "cohesive_energy_eV_per_atom": 4.75, "band_gap_eV": 0.0, "states_at_fermi_level_per_eV_per_atom": 0.31, "unenhanced_sommerfeld_coefficient_mJ_per_K2_per_mol_of_atoms": 0.72, "density_g_per_cm3": 7.61, "volume_Å3_per_atom": 10.95, "magnetic_order": "ferromagnetic", "kind_of_order_is_decided_in_this_method": true, "net_moment_μB_per_formula_unit": 5.0, "dimensions_of_bonding": 3, "is_polar": false, "nearest_neighbours_Å": {"Co–Mn": 2.42, "Co–Si": 2.42}, "neighbours": {"Co": "4 Mn at 2.42 Å, 4 Si at 2.42 Å and 4 Co at 2.76 Å", "Mn": "8 Co at 2.42 Å, 4 Si at 2.76 Å and 2 Mn at 2.88 Å", "Si": "8 Co at 2.42 Å and 4 Mn at 2.76 Å"}, "shortest_distances_of_other_pairs_Å": {"Si–Si": 2.88}, "lowest_mixture_of_other_formulas": [{"formula": "Mn2Co3Si", "space_group": "Cmmm", "share_of_atoms": 0.75, "formation_energy_eV_per_atom": -0.332, "structure_is_from": "Alexandria"}, {"formula": "CoSi", "space_group": "P2_13", "share_of_atoms": 0.25, "formation_energy_eV_per_atom": -0.479, "structure_is_from": "the Materials Project"}], "energy_above_that_mixture_meV_per_atom": -45}, "measured": ["Measured on Co2MnSi (full-Heusler, Fm-3m): band gap 0 eV (metallic, no gap).", "Measured on Co2MnSi (Fm-3m): formation enthalpy -169 kJ/mol (at 298 K, by direct synthesis calorimetry).", "Measured on Co2MnSi (Fm-3m): formation enthalpy -169.6 kJ/mol (powder, 298 K, high-temperature direct synthesis calorimetry).", "Measured on Co2MnSi (full-Heusler, Fm-3m): saturation moment per atom 1.27 μB (bulk).", "Measured on Co2MnSi (L2_1 full Heusler, Fm-3m): saturation moment per atom 1.268 μB (4 K, neutron diffraction).", "Measured on Co2MnSi (Fm-3m): saturation moment per atom 1.27 μB (ground state).", "Measured on MnCo2Si (Fm-3m): volume 11.09 Å³/atom (diffraction)."], "structure": {"cell": {"a": 3.9, "c": 2.881}, "sites": [["Co", "2e", 0, 0.5, 0.5], ["Mn", "1a", 0, 0, 0], ["Si", "1c", 0.5, 0.5, 0]], "relaxed_in": "r²SCAN", "before_relaxation": {"source": "a calculated one from the Open Quantum Materials Database", "space_group": "P4/mmm", "cell": {"a": 3.895, "c": 2.927}, "sites": [["Co", "2e", 0, 0.5, 0.5], ["Mn", "1a", 0, 0, 0], ["Si", "1c", 0.5, 0.5, 0]]}}, "notes_on_the_results": {"notes": ["The formation energy is relative to ferromagnetic fcc Co (lower in r²SCAN than its usual form), antiferromagnetic δ-Mn (lower in r²SCAN than its usual form) and diamond Si.", "The crystal lies 77 meV per atom above another structure of this formula, one from the Materials Project in space group Fm-3m. That structure has a formation energy of −0.490 eV per atom and 10.9 Å³ per atom, and is listed with 4 atoms in its primitive cell. On its own mesh of k-points, that structure's gap is zero in r²SCAN. The Materials Project or the COD lists a sample in that space group."]}, "run_times": {"relaxation_and_ground_state": ["The learned potential PET-OMat, first guess at the structure, which DFT may not use (4 atoms): 8 s on 4 vCPUs (AMD EPYC).", "r²SCAN single point, 8 runs (spin-polarised): from 6 s (4 atoms, 180 k-points) to 15 s (8 atoms, 504 k-points, light settings) on 4 vCPUs (AMD EPYC), summing to 79 s.", "r²SCAN single point, 4 runs (spin-polarised): from 6 s (8 atoms, 8×8×8 k-mesh, light settings) to 13 s (8 atoms, 1,000 k-points) on 16 vCPUs (AMD EPYC), summing to 41 s.", "r²SCAN relaxation (4 atoms, 800 k-points, spin-polarised, 6 steps): 13 s on 4 vCPUs (AMD EPYC).", "r²SCAN relaxation, 6 runs (spin-polarised): from 12 s (4 atoms, 4,608 k-points, 4 steps) to 19 s (8 atoms, 1,000 k-points, 4 steps) on 16 vCPUs (AMD EPYC), summing to 84 s.", "r²SCAN single point, 3 runs (spin-polarised, light settings): from 53 s (8 atoms, 504 k-points) to 1.7 min (4 atoms, 980 k-points) on 4 vCPUs (AMD EPYC), summing to 3.6 min.", "r²SCAN single point with band energies (4 atoms, 4,608 k-points, bands at 420 k-points, spin-polarised): 8 s on 16 vCPUs (AMD EPYC).", "r²SCAN single point with band energies (4 atoms, 4,608 k-points, bands at 6 k-points, spin-polarised): 20 s on 4 vCPUs (AMD EPYC).", "Together these used 58 vCPU-minutes."]}}